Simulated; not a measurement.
{"material": "Fm-3m NbN(100) on Pa-3 PdAs₂(100)", "family": "joints between two conductors", "design": {"substrate": "PdAs2", "film": "NbN", "fit": 1}, "method": "One abrupt interface between two stoichiometric slabs in vacuum, at 0 K, with the film strained to the substrate. Indices are on the axes of each space group's standard setting. Each crystal was relaxed beforehand in r²SCAN+rVV10 in VASP. The learned potential PET-MAD ranked its faces and endings, and with D3 chose the arrangement, and but for magnetic metals and some other magnets set the film's thinning and inner displacements and each slab's far face, which DFT holds as they are. r²SCAN+rVV10 in our DFT code (PAW, 480 eV, dipole correction) relaxed up to 6 Å on each side of the interface, and the same atoms of each slab alone, for up to three pairs of endings. The values are those of the pair with the highest work of separation less the cost of its two cuts, which is the potential's less what the bare slabs gain in DFT.", "check_against_measurements": {"summary": "The works were compared with published values for 30 pairs. The 6 pairs of solid elements, whose values rest on estimated surface energies, were 0.27 J/m² off (root mean square), but the 24 of a metal on a carbide, nitride or boride, mostly measured as liquid drops and then raised by 28% (the median by which the solid metals' calculated surface energies exceed their liquids' measured surface tensions), were 1.3 J/m² too high on average, and their differences hardly beat predicting none (1.15 against 1.26 J/m²). The work functions of 41 faces, nearly all of elements, were 0.31 eV off, and 0.11 eV too low on average. Works between other compounds, and the distance, are unchecked. About a fifth of the library was added after this comparison: most of its magnets, ordered alloys and semimetals, every crystal of over 24 atoms, and those with Pr, Nd or a noble gas.", "properties": {"work of separation": {"bar": "missed, with an error in a change of 1.18 J/m², against a bar of 0.45 and 1.44 for predicting no change", "least_change_taken_as_resolved": "1.45 J/m²"}, "contact potential": {"bar": "missed, with an error in a change of 0.41 eV, against a bar of 0.30 and 0.82 for predicting no change", "least_change_taken_as_resolved": "0.45 eV"}}}, "warnings": ["Nothing tests how far the two crystals would react in time, or whether this interface could be grown. Other faces, endings or oxygen contents can give very different values."], "substrate": {"formula": "PdAs2", "space_group": "Pa-3", "lattice_lengths_A": [6.01, 6.01, 6.01], "face": "(100)", "cells_in_the_ending": 1, "outer_planes_before_relaxing": "As₂, Pd₂ at 0.7 Å, As₂ at 1.4 Å", "on_the_relaxed_bare_face": "each element's outermost atom lies at a depth of 0.0 Å for As and 0.8 Å for Pd", "bare_work_function_eV": 5.16}, "film": {"formula": "NbN", "space_group": "Fm-3m", "lattice_lengths_A": [4.404, 4.404, 4.404], "face": "(100)", "cells_in_the_ending": 1, "outer_planes_before_relaxing": "NbN, NbN at 2.2 Å", "on_the_relaxed_bare_face": "each element's outermost atom lies at a depth of 0.0 Å for N and 0.4 Å for Nb", "note": "The lattice lengths are the unstrained crystal's, and the bare levels the strained film's.", "bare_work_function_eV": 3.22}, "fit": "4 cells of NbN(100) on 1 of PdAs₂(100), with [01-1] along [010], in 36.1 Å² and 72 atoms; the film is strained by −3.5% and −3.5% in the plane and +1.5% along its normal", "values": {"work_of_separation_J_per_m2": 1.74, "shortest_distance_across_A": 2.67, "contact_potential_eV": -1.94}, "standard_errors": {}, "definitions": {"work_of_separation_J_per_m2": "The energy to part the interface into two relaxed slabs, with the film still strained.", "shortest_distance_across_A": "The shortest distance between an atom of the substrate and one of the film.", "contact_potential_eV": "The film's work function less the substrate's, on the bare faces that join."}, "search": ["the learned potential PET-MAD, with D3's dispersion, relaxed 32 placings, and has a work of separation of 1.92 J/m² for this one", "PdAs₂ ends, before relaxing and in one cell of its face, in As₂, Pd₂ at 0.7 Å, As₂ at 1.4 Å", "NbN ends, before relaxing and in one cell of its face, in NbN, NbN at 2.2 Å"], "other_endings": [], "bonding": "shortest distance across 2.67 Å (Nb–As, the film's atom first); contacts within 1.17 times their covalent radii and 0.7 Å of both atoms' shortest: Nb–As 5.5 per nm² at 2.67 Å, Nb–Pd 5.5 per nm² at 3.23 Å", "structure": {"cell_A": [[6.01, 0.0, 0.0], [0.0, 6.01, 0.0], [0.0, 0.0, 38.4]], "symbols": "As As Pd Pd As As As As Pd Pd As As As As Pd Pd As As As As Pd Pd As As Nb N Nb N Nb N Nb N Nb N Nb N Nb N Nb N Nb N Nb N Nb N Nb N Nb N Nb N Nb N Nb N Nb N Nb N Nb N Nb N Nb N Nb N Nb N Nb N", "substrate_atoms": 24, "positions_from_the_learned_potential_A": [[3.78, 3.87, 7.09], [5.23, 0.87, 7.09], [5.96, 3.07, 7.84], [3.05, 0.06, 7.84], [2.32, 2.39, 8.31], [0.68, 5.4, 8.31], [3.71, 5.3, 10.07], [5.3, 2.3, 10.07], [0.01, 6.0, 10.74], [3.0, 3.0, 10.74], [2.3, 0.7, 11.43], [0.71, 3.71, 11.42], [3.7, 3.7, 13.05], [5.31, 0.7, 13.05], [6.0, 3.0, 13.74], [3.02, 6.01, 13.74], [2.3, 2.3, 14.41], [0.71, 5.3, 14.41], [3.75, 5.34, 16.1], [5.28, 2.34, 16.1], [0.05, 0.06, 16.7], [2.96, 3.06, 16.7], [2.34, 0.78, 17.38], [0.67, 3.79, 17.38], [1.51, 1.99, 31.0], [0.01, 3.5, 31.31], [0.01, 3.5, 29.07], [1.51, 2.0, 28.83], [1.51, 2.0, 26.64], [0.01, 3.5, 26.64], [0.06, 3.44, 24.52], [1.57, 1.94, 24.3], [1.56, 1.94, 22.02], [0.05, 3.44, 22.25], [0.01, 3.52, 19.94], [1.49, 2.01, 19.88], [4.52, 1.99, 31.0], [3.02, 3.5, 31.31], [3.01, 3.5, 29.07], [4.51, 2.0, 28.83], [4.51, 2.0, 26.64], [3.01, 3.5, 26.64], [2.95, 3.56, 24.52], [4.45, 2.06, 24.27], [4.46, 2.04, 21.96], [2.96, 3.54, 22.21], [3.04, 3.48, 19.94], [4.54, 2.0, 19.73], [1.51, 5.0, 31.0], [0.01, 0.49, 31.31], [0.01, 0.5, 29.07], [1.51, 5.0, 28.83], [1.51, 5.0, 26.64], [0.01, 0.5, 26.64], [5.95, 0.56, 24.52], [1.44, 5.06, 24.3], [1.45, 5.05, 22.02], [5.96, 0.54, 22.21], [6.01, 0.48, 19.95], [1.54, 5.0, 19.87], [4.52, 5.0, 31.0], [3.02, 0.49, 31.31], [3.01, 0.5, 29.07], [4.51, 5.0, 28.83], [4.51, 5.0, 26.64], [3.01, 0.5, 26.64], [3.07, 0.43, 24.52], [4.57, 4.94, 24.27], [4.56, 4.95, 21.96], [3.06, 0.44, 22.26], [3.01, 0.51, 19.94], [4.5, 5.01, 19.73]], "relaxed_positions_A": [[3.78, 3.87, 7.09], [5.23, 0.87, 7.09], [5.96, 3.07, 7.84], [3.05, 0.06, 7.84], [2.32, 2.39, 8.31], [0.68, 5.4, 8.31], [3.71, 5.3, 10.07], [5.3, 2.3, 10.07], [0.01, 6.0, 10.74], [3.0, 3.0, 10.74], [2.3, 0.7, 11.43], [0.71, 3.71, 11.42], [3.69, 3.7, 13.06], [5.33, 0.7, 13.06], [6.0, 3.0, 13.73], [3.02, 6.01, 13.73], [2.29, 2.3, 14.4], [0.71, 5.3, 14.4], [3.74, 5.43, 16.11], [5.27, 2.43, 16.11], [0.03, 0.16, 16.7], [2.97, 3.16, 16.7], [2.31, 0.89, 17.34], [0.7, 3.9, 17.34], [1.51, 2.13, 31.11], [0.01, 3.63, 31.42], [0.0, 3.64, 29.17], [1.5, 2.13, 28.93], [1.5, 2.14, 26.75], [0.0, 3.64, 26.75], [-0.02, 3.64, 24.62], [1.5, 2.14, 24.38], [1.51, 2.14, 22.01], [-0.01, 3.63, 22.3], [0.01, 3.66, 19.91], [1.49, 2.15, 19.87], [4.51, 2.13, 31.11], [3.01, 3.63, 31.42], [3.01, 3.64, 29.17], [4.51, 2.13, 28.93], [4.51, 2.14, 26.75], [3.01, 3.64, 26.75], [3.02, 3.64, 24.63], [4.51, 2.14, 24.3], [4.5, 2.14, 21.93], [3.01, 3.64, 22.23], [3.06, 3.64, 19.9], [4.52, 2.14, 19.65], [1.51, 5.13, 31.11], [0.01, 0.63, 31.42], [0.0, 0.63, 29.17], [1.5, 5.14, 28.93], [1.5, 5.14, 26.75], [0.0, 0.63, 26.75], [5.99, 0.64, 24.63], [1.5, 5.14, 24.38], [1.5, 5.14, 22.01], [6.01, 0.64, 22.23], [5.95, 0.63, 19.9], [1.51, 5.15, 19.87], [4.51, 5.13, 31.11], [3.01, 0.63, 31.42], [3.01, 0.63, 29.17], [4.51, 5.14, 28.93], [4.51, 5.14, 26.75], [3.01, 0.63, 26.75], [3.02, 0.63, 24.62], [4.51, 5.14, 24.3], [4.51, 5.14, 21.93], [3.01, 0.63, 22.3], [2.99, 0.66, 19.91], [4.5, 5.15, 19.65]], "largest_force_eV_per_A": 0.072}, "run_times": ["structure search with the learned potential PET-MAD and D3 (72 atoms): 101 s on 16 vCPUs (Intel Xeon).", "r²SCAN+rVV10 relaxation of a slab in our DFT code, 3 runs (24 to 72 atoms): 42 to 573 s each on 16 vCPUs (AMD EPYC).", "r²SCAN+rVV10 single point of a slab in our DFT code, 3 runs (24 to 72 atoms): 33 to 126 s each on 16 vCPUs (AMD EPYC)."]}